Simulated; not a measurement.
{"formula": "Pd2InSe3", "space_group": "P-3m1", "property": "plasma frequency and Fermi velocity", "method": {"name": "r²SCAN", "program": "The DFT code and BoltzTraP2 26.3.1", "known_error": "In our tests on 28 metals, its plasma frequencies missed the measured ones by 13% in the median and were mostly too high, most of all in the magnets Fe and FeSn, at 1.7 and 2.6 times the measured."}, "notes": ["BoltzTraP2 interpolated the bands from 677 irreducible k-points. The sums over the Fermi surface are at 300 K, without spin–orbit coupling. The plasma frequency is Drude's, unscreened. All electrons are taken to have one mean free path λ, which isn't calculated. Correlations that make electrons heavier are left out."], "values": {"plasma_frequency_eV": 3.02, "rms_fermi_velocity_1e5_m_per_s": 4.24, "resistivity_times_mean_free_path_1e-16_ohm_m2": 25.5, "lowest_plasma_frequency_eV": 2.59, "highest_plasma_frequency_eV": 3.22, "resistivity_times_mean_free_path_along_best_axis_1e-16_ohm_m2": 23.1, "resistivity_times_mean_free_path_along_worst_axis_1e-16_ohm_m2": 32.1}, "structure": {"cell": {"a": 7.504, "c": 5.211}, "sites": [["Pd", "1a", 0, 0, 0], ["Pd", "3e", 0.5, 0, 0], ["In", "2d", "1/3", "2/3", 0.3579], ["Se", "6i", 0.1723, 0.8277, 0.7534]], "relaxed_in": "r²SCAN", "starting_structure": "a calculated one, made by putting other elements into a structure from the Materials Project or the Crystallography Open Database and relaxing it with the learned potential PET-OMat"}, "ground_state": {"method": "r²SCAN", "program": "dft", "energy_above_hull_meV_per_atom": 54, "magnetic_order": "none"}, "notes_on_the_results": {"notes": ["The plasma frequency is 3.22 eV in the ab plane and 2.59 along c, with a root mean square of 3.02. On their own k-mesh, these sums have 0.41 states per eV and atom at the Fermi level.", "The resistivity times λ is 23.1 × 10⁻¹⁶ Ω m² in the ab plane and 32.1 along c, with a harmonic mean of 25.5."]}, "run_times": {"this_property": ["r²SCAN single point with band energies, 7 runs (12 atoms, 243 k-points): from 10 s (bands at 108 k-points) to 61 s (bands at 677 k-points) on 16 vCPUs, summing to 4.2 min.", "BoltzTraP2, band interpolation and Boltzmann transport, 4 runs (12 atoms, 4 bands): from 3 s (44 irreducible k-points) to 6 s (677 irreducible k-points) on 4 vCPUs (AMD EPYC), summing to 17 s.", "Together these used 68 vCPU-minutes."]}}